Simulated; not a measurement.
{"formula": "Ta10Ga6C", "space_group": "P-31m", "property": "surface energy and work function", "of": {"face": "(1 0 -1 1)", "termination": "half a plane of Ta2C, with TaGa at 0.65 Å beneath it as cut"}, "method": {"name": "r²SCAN on a slab", "program": "dft", "known_error": "In our r²SCAN tests, work functions were 0.2 eV too low on average and up to 0.7 (37 faces of 16 crystals), and five elements' mean surface energies within 21% of measurement; compounds' are untested."}, "notes": ["The surface stress is rough: in our test on one face of a metal, it went from 0.8 to 1.9 N/m with the mesh and the thickness.", "The cut leaves half of one plane on each side, and a face that ends in a whole plane can have very different values.", "The cut breaks 27.6 Ta–Ta (2.63 to 3.28 Å), 26.1 Ta–Ga (2.68 to 2.93 Å), 4.6 Ga–Ga (3.00 to 3.07 Å) and 3.1 Ta–C (2.24 Å) bonds per nm², for the two new faces together.", "The slab is bare and stoichiometric. A learned potential (PET-OMat) chose its cut and starting positions, from which r²SCAN relaxed it. A reconstruction may have been missed, and no other thickness was tried.", "The values leave out spin–orbit coupling."], "values": {"surface_energy_J_per_m2": 2.64, "work_function_eV": 3.98, "tensile_surface_stress_averaged_over_directions_N_per_m": 2.1, "outer_atoms_move_out_from_slab_middle_A": {"Ta": {"least": -0.53, "greatest": -0.36}, "C": -0.31}}, "structure": {"cell": {"a": 7.682, "c": 5.259}, "sites": [["Ta", "2c", "1/3", "2/3", 0], ["Ta", "2d", "1/3", "2/3", 0.5], ["Ta", "6k", 0.2366, 0, 0.2494], ["Ga", "6k", 0.4013, 0, 0.7465], ["C", "1a", 0, 0, 0]], "relaxed_in": "r²SCAN", "starting_structure": "a guess, made by putting other elements into another crystal's structure, and relaxing or resizing it with learned potentials", "slab": {"atoms": 102, "thickness_A": 12.4, "surface_cell": {"a": 9.31, "b": 14.31, "gamma": 78.0}}}, "ground_state": {"method": "r²SCAN", "program": "dft", "energy_above_hull_meV_per_atom": 0, "magnetic_order": "none"}, "notes_on_the_results": {"notes": ["Another cut of this face gives 2.59 J/m²."]}, "run_times": {"this_property": ["The learned potential PET-OMat, first guess at the structure, which DFT may not use (17 atoms): 10 s on 4 vCPUs (Intel Xeon).", "The learned potential PET-OMat, screening and relaxations of candidate slabs, 3 runs (at most 112 atoms): from 63 s (1 face) to 2.9 min (13 faces) on 16 vCPUs, summing to 5.8 min.", "r²SCAN relaxation in a fixed cell, 5 runs (cell with vacuum): from 23 s (34 atoms, 25 k-points, 7 steps) to 4.6 min (102 atoms, 12 k-points, 8 steps) on 16 vCPUs (AMD EPYC), summing to 7.5 min.", "r²SCAN single point, 9 runs: from 19 s (17 atoms, 832 k-points) to 3.2 min (102 atoms, 24 k-points, cell with vacuum) on 16 vCPUs (AMD EPYC), summing to 12 min.", "Together these used 6.7 vCPU-hours.", "These runs were for 5 cuts of its faces together."]}}